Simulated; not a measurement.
{"material": "amorphous SiO₂/largely crystalline HfO₂ with an oxide layer of 50% Be and 50% Zr", "family": "dipole layers between amorphous silica and largely crystalline hafnia", "design": {"dopant": "Zr", "codopant": "Be", "share": 50}, "added_cations_1e14_per_cm2": {"Be": 3.63, "Zr": 3.63}, "method": "Learned potentials made this structure. NEP89 quenched the two films, and PET-MAD relaxed them, and then, with every mass set to 25 u, melted the middle of the stack at 5000 K, held it at 3200 K for 4.5 ps, cooled it to 1400 K in 9 ps and then to 100 K, and relaxed it. r²SCAN at 500 eV (PAW, Γ point, dipole correction) then relaxed it for up to 12 steps, towards 0.12 eV/Å. Atoms tagged 0 stayed where the potentials put them, and those tagged 2 moved as one body. The undoped stacks' and crystalline oxides' values were calculated beforehand in the DFT code, with the same PAW files. A threshold shift is the vacuum step of a blank, which is the same stack with a layer of HfO₂, less this stack's.", "check_against_measurements": "This method missed its check: for six elements, differences between mean shifts were 0.32 V off, where 0.25 was allowed and predicting no change gives 0.44. That supports a large change's direction, and not its size. The other quantities are unchecked. No measured shift was compared for Be. No measured shift was compared for Zr.", "limits": "There is no silicon channel, gate metal or fixed charge, and the layer was put at the interface by hand. The potentials have no explicit long-range electrostatics. PET-MAD's energies favour large dipoles more than r²SCAN's do, so it probably exaggerates differences between layers. The slab's free faces can set its gap. The melt's height is fixed by an assumed volume for each oxide, which the added thickness mostly repeats.", "note": "This is one small glass. Its step scatters from glass to glass by 0.6 to 1.2 V, depending on the layer, so only the mean of many is a prediction. A state's shares are as the DFT code divides it among the atoms, and another division would give other shares.", "zero_of_the_shifts": "The blank only adds HfO₂ to HfO₂, which should shift nothing, yet its vacuum step lies 0.26 ± 0.05 V from that of the stack with no layer, for an unknown cause. So the zero of these shifts is unsure by about that much, and those from the blank were mostly more negative than the measured ones.", "threshold_shift_of_all_cells_V": {"mean": 0.034, "standard_error": 0.067, "cells": 128, "mean_from_the_stack_with_no_layer": 0.299}, "r2SCAN": {"vacuum_step_hafnia_less_silica_eV": -0.134, "slab_gap_eV": 3.795, "highest_filled_state_shares": {"Si": 0.0, "O": 0.95, "Hf": 0.05, "Zr": 0.0, "Be": 0.0}, "lowest_empty_state_shares": {"Si": 0.01, "O": 0.36, "Hf": 0.09, "Zr": 0.53, "Be": 0.01}, "threshold_shift_V": -1.133, "largest_force_left_eV_per_angstrom": 0.081, "dopants": {"Be": {"effective_coordination_number": 3.19, "oxygen_bond_angstrom": 1.578, "share_of_its_oxygens_on_Si": 0.71, "share_of_its_oxygens_on_Hf": 0.5}, "Zr": {"effective_coordination_number": 4.89, "oxygen_bond_angstrom": 2.046, "share_of_its_oxygens_on_Si": 0.39, "share_of_its_oxygens_on_Hf": 0.56}}, "Si_O_Si_bridges": 40, "oxygens_on_one_Si": 16, "O_O_bonds": 0}, "structure_from_the_learned_potentials": {"cell_angstrom": [10.5, 10.5, 28.0], "elements": "Si O Si O O O O O O Si O O Si O O O Si O O O Si O O O Si O O O O O Si O Si Si Si Si Si Si O O O O O Si Si O O O Si O O Si O Si Si O O Si O Si O O O O Si O O O O O Si O O O O Hf O O O O Hf O O Hf O Hf Hf O O O O O Hf O Hf O Hf O Hf Hf Hf O Hf O Hf O Hf O Hf O O Hf O O Hf O Hf O O O O O O Hf Hf Hf Hf O O O O Hf O O O O O O O O O Hf O O O Zr Zr Zr O O O O Zr Be O O O O Be O O O Be Be", "tags": "11010110011110111000000011111010111100011100100100101001100110111001000112222112122212121111211211121212221122211211221112111221122222221111221211111111111111111111", "positions_angstrom": [[9.171, 4.791, 11.886], [9.937, 0.765, 13.778], [9.562, 9.841, 6.318], [10.447, 6.322, 14.205], [8.583, 8.67, 5.71], [0.531, 1.683, 11.795], [1.544, 0.417, 9.637], [3.155, 3.699, 7.873], [9.185, 4.072, 5.613], [5.372, 5.484, 10.385], [5.944, 1.065, 10.831], [0.099, 9.414, 11.62], [7.005, 8.12, 9.513], [2.905, 9.26, 7.606], [2.389, 8.634, 10.151], [5.177, 5.453, 11.998], [2.706, 9.882, 9.119], [1.441, 1.63, 7.308], [7.373, 2.01, 5.792], [2.531, 6.176, 7.323], [7.741, 3.559, 6.244], [5.068, 5.57, 7.602], [2.299, 7.861, 5.382], [6.284, 1.317, 8.064], [4.039, 1.626, 14.854], [1.296, 2.995, 9.605], [2.559, 9.956, 12.416], [6.171, 6.874, 10.097], [8.494, 0.094, 11.664], [8.574, 0.166, 7.335], [8.987, 8.984, 11.685], [7.752, 3.458, 7.9], [6.093, 9.73, 14.935], [7.714, 3.612, 9.517], [7.405, 1.394, 11.442], [5.616, 0.467, 9.353], [7.122, 0.737, 6.808], [2.515, 6.272, 5.705], [0.587, 4.054, 7.328], [2.689, 1.585, 13.862], [8.077, 2.175, 10.187], [3.858, 5.489, 9.744], [2.121, 0.061, 5.404], [1.067, 1.28, 5.74], [1.012, 6.092, 12.972], [4.037, 5.784, 5.228], [10.129, 0.573, 5.405], [4.036, 0.302, 9.216], [3.575, 5.255, 8.157], [0.416, 9.106, 6.83], [8.797, 4.535, 10.315], [7.108, 8.424, 6.409], [0.092, 5.559, 11.751], [5.492, 5.781, 6.042], [1.964, 9.177, 6.279], [6.237, 4.199, 9.901], [7.665, 10.036, 15.346], [1.657, 3.068, 8.045], [7.347, 8.009, 7.968], [1.644, 1.758, 10.586], [8.364, 8.246, 10.408], [6.373, 9.893, 6.249], [4.64, 3.094, 14.463], [3.046, 1.909, 11.334], [1.737, 8.861, 11.646], [0.985, 2.749, 5.03], [1.237, 5.369, 5.157], [6.168, 9.467, 9.553], [6.233, 7.219, 5.776], [6.572, 4.59, 5.716], [0.334, 4.105, 5.728], [1.691, 7.469, 12.463], [0.443, 3.823, 15.342], [2.358, 8.243, 21.149], [0.595, 3.31, 22.964], [4.107, 7.13, 21.436], [5.852, 5.723, 20.95], [0.324, 1.602, 19.075], [7.609, 1.632, 19.298], [7.611, 0.503, 22.901], [5.813, 0.255, 18.875], [4.103, 3.314, 22.962], [0.601, 0.501, 22.907], [4.1, 1.879, 21.438], [0.563, 6.975, 19.17], [0.607, 7.127, 21.442], [9.367, 5.459, 18.889], [7.599, 3.312, 22.96], [9.444, 3.627, 13.085], [5.869, 6.771, 17.38], [4.516, 9.354, 18.771], [2.358, 3.603, 17.511], [9.349, 4.462, 22.537], [4.038, 6.816, 19.238], [5.806, 5.414, 18.868], [2.345, 0.466, 20.952], [9.215, 0.35, 18.87], [6.1, 8.748, 13.631], [7.469, 2.885, 17.473], [2.349, 4.462, 22.537], [0.735, 2.3, 14.065], [5.851, 2.994, 21.142], [0.777, 7.883, 17.23], [4.099, 5.753, 22.904], [0.597, 1.876, 21.435], [4.113, 8.562, 22.964], [7.517, 7.851, 17.321], [7.704, 6.917, 19.178], [5.852, 4.463, 22.531], [7.606, 8.562, 22.962], [5.857, 8.246, 21.141], [4.022, 8.016, 17.497], [2.356, 6.464, 17.198], [9.35, 5.722, 20.956], [2.356, 5.319, 18.85], [3.493, 1.542, 16.328], [9.36, 9.715, 22.533], [9.36, 8.244, 21.149], [4.296, 1.631, 19.321], [9.367, 6.551, 17.117], [7.485, 9.553, 18.437], [0.612, 8.559, 22.97], [2.345, 8.983, 17.015], [4.23, 2.761, 17.731], [0.545, 2.797, 17.454], [7.602, 1.878, 21.431], [5.86, 9.712, 22.532], [7.587, 4.329, 19.0], [4.118, 4.32, 19.166], [5.854, 0.47, 20.95], [7.598, 5.755, 22.909], [7.607, 7.129, 21.436], [4.103, 0.503, 22.906], [2.348, 2.99, 21.152], [9.355, 0.469, 20.946], [2.343, 5.718, 20.954], [5.982, 1.496, 17.284], [5.121, 0.472, 14.502], [10.004, 9.462, 17.669], [5.167, 6.077, 14.564], [0.601, 5.751, 22.914], [2.358, 9.712, 22.538], [8.964, 1.395, 17.112], [9.349, 2.997, 21.144], [2.176, 5.03, 13.37], [9.285, 4.991, 15.443], [4.16, 4.777, 13.595], [9.623, 10.451, 15.669], [10.294, 8.562, 15.365], [7.28, 2.149, 12.82], [5.598, 8.913, 16.262], [5.776, 4.032, 17.274], [6.727, 6.878, 13.569], [9.461, 7.644, 14.384], [0.548, 4.348, 19.042], [8.008, 6.903, 15.134], [7.939, 5.581, 12.573], [7.894, 3.534, 15.218], [8.062, 3.024, 13.744], [9.332, 4.001, 17.29], [0.698, 1.372, 15.865], [8.751, 8.186, 13.035], [10.095, 0.53, 12.224], [2.966, 0.891, 12.459]]}, "structure_after_r2SCAN": {"cell_angstrom": [10.5, 10.5, 28.0], "elements": "Si O Si O O O O O O Si O O Si O O O Si O O O Si O O O Si O O O O O Si O Si Si Si Si Si Si O O O O O Si Si O O O Si O O Si O Si Si O O Si O Si O O O O Si O O O O O Si O O O O Hf O O O O Hf O O Hf O Hf Hf O O O O O Hf O Hf O Hf O Hf Hf Hf O Hf O Hf O Hf O Hf O O Hf O O Hf O Hf O O O O O O Hf Hf Hf Hf O O O O Hf O O O O O O O O O Hf O O O Zr Zr Zr O O O O Zr Be O O O O Be O O O Be Be", "tags": "11010110011110111000000011111010111100011100100100101001100110111001000112222112122212121111211211121212221122211211221112111221122222221111221211111111111111111111", "positions_angstrom": [[9.155, 4.948, 11.796], [9.895, 0.949, 13.688], [9.562, 9.841, 6.318], [10.422, 6.489, 14.131], [8.583, 8.67, 5.71], [0.569, 1.761, 11.744], [1.547, 0.455, 9.59], [3.155, 3.699, 7.873], [9.185, 4.072, 5.613], [5.361, 5.528, 10.388], [5.959, 1.109, 10.81], [0.122, 9.51, 11.569], [7.006, 8.155, 9.511], [2.905, 9.26, 7.606], [2.428, 8.698, 10.165], [5.151, 5.488, 11.99], [2.718, 9.918, 9.107], [1.441, 1.63, 7.308], [7.373, 2.01, 5.792], [2.531, 6.176, 7.323], [7.741, 3.559, 6.244], [5.068, 5.57, 7.602], [2.299, 7.861, 5.382], [6.284, 1.317, 8.064], [4.002, 1.776, 14.803], [1.29, 3.037, 9.593], [2.56, 10.066, 12.418], [6.175, 6.917, 10.118], [8.514, 0.197, 11.595], [8.574, 0.166, 7.335], [9.01, 9.096, 11.606], [7.752, 3.458, 7.9], [6.07, 9.914, 14.759], [7.71, 3.695, 9.502], [7.405, 1.482, 11.427], [5.616, 0.49, 9.354], [7.122, 0.737, 6.808], [2.515, 6.272, 5.705], [0.587, 4.054, 7.328], [2.688, 1.785, 13.769], [8.087, 2.282, 10.194], [3.852, 5.533, 9.733], [2.121, 0.061, 5.404], [1.067, 1.28, 5.74], [0.987, 6.216, 12.917], [4.037, 5.784, 5.228], [10.129, 0.573, 5.405], [4.042, 0.34, 9.172], [3.575, 5.255, 8.157], [0.416, 9.106, 6.83], [8.786, 4.676, 10.223], [7.108, 8.424, 6.409], [0.075, 5.727, 11.67], [5.492, 5.781, 6.042], [1.964, 9.177, 6.279], [6.224, 4.252, 9.884], [7.633, 10.22, 15.183], [1.657, 3.068, 8.045], [7.347, 8.009, 7.968], [1.675, 1.792, 10.545], [8.393, 8.336, 10.338], [6.373, 9.893, 6.249], [4.605, 3.281, 14.528], [3.095, 1.935, 11.24], [1.755, 8.963, 11.645], [0.985, 2.749, 5.03], [1.237, 5.369, 5.157], [6.144, 9.484, 9.554], [6.233, 7.219, 5.776], [6.572, 4.59, 5.716], [0.334, 4.105, 5.728], [1.724, 7.575, 12.461], [0.372, 4.004, 15.213], [2.331, 8.504, 20.99], [0.568, 3.57, 22.805], [4.08, 7.39, 21.277], [5.826, 5.984, 20.791], [0.29, 1.836, 18.914], [7.576, 1.884, 19.14], [7.584, 0.764, 22.742], [5.776, 0.506, 18.725], [4.076, 3.574, 22.804], [0.574, 0.762, 22.748], [4.074, 2.139, 21.279], [0.548, 7.205, 19.013], [0.58, 7.387, 21.284], [9.345, 5.684, 18.758], [7.572, 3.573, 22.801], [9.416, 3.748, 12.93], [5.858, 7.005, 17.237], [4.512, 9.585, 18.596], [2.339, 3.858, 17.312], [9.322, 4.723, 22.378], [3.996, 7.055, 19.066], [5.765, 5.65, 18.723], [2.318, 0.727, 20.794], [9.18, 0.589, 18.725], [6.09, 8.93, 13.449], [7.434, 3.114, 17.349], [2.322, 4.722, 22.379], [0.722, 2.472, 13.973], [5.824, 3.255, 20.984], [0.757, 8.111, 17.086], [4.072, 6.014, 22.745], [0.57, 2.137, 21.276], [4.086, 8.822, 22.805], [7.495, 8.088, 17.207], [7.694, 7.176, 19.035], [5.825, 4.724, 22.373], [7.58, 8.823, 22.803], [5.83, 8.507, 20.982], [3.99, 8.261, 17.329], [2.326, 6.694, 17.017], [9.323, 5.983, 20.798], [2.335, 5.566, 18.694], [3.44, 1.65, 16.265], [9.333, 9.975, 22.374], [9.333, 8.505, 20.99], [4.275, 1.887, 19.158], [9.339, 6.76, 16.981], [7.45, 9.809, 18.269], [0.585, 8.82, 22.811], [2.306, 9.231, 16.889], [4.199, 3.0, 17.565], [0.531, 3.03, 17.316], [7.575, 2.139, 21.272], [5.833, 9.972, 22.374], [7.556, 4.581, 18.863], [4.078, 4.552, 19.008], [5.827, 0.73, 20.791], [7.571, 6.016, 22.75], [7.58, 7.39, 21.278], [4.077, 0.764, 22.747], [2.321, 3.251, 20.993], [9.328, 0.73, 20.787], [2.316, 5.979, 20.795], [5.952, 1.732, 17.114], [5.071, 0.647, 14.336], [9.981, 9.683, 17.547], [5.125, 6.302, 14.485], [0.574, 6.012, 22.755], [2.331, 9.973, 22.379], [8.92, 1.608, 16.956], [9.322, 3.257, 20.985], [2.126, 5.126, 13.312], [9.238, 5.209, 15.37], [4.116, 4.937, 13.616], [9.587, 10.649, 15.567], [10.263, 8.758, 15.237], [7.257, 2.243, 12.797], [5.548, 9.107, 16.07], [5.756, 4.272, 17.136], [6.693, 7.046, 13.467], [9.431, 7.817, 14.296], [0.54, 4.576, 18.887], [7.969, 7.091, 15.017], [7.914, 5.723, 12.484], [7.859, 3.765, 15.086], [8.044, 3.2, 13.642], [9.302, 4.209, 17.182], [0.684, 1.556, 15.747], [8.737, 8.306, 12.943], [10.095, 0.654, 12.174], [3.004, 0.995, 12.43]]}, "run_times": ["melt and quench of 2 cells with the learned potential PET-MAD, 64 runs (164 atoms): 2,131 to 5,766 s each on 4 vCPUs (AMD EPYC, Intel Xeon).", "r²SCAN relaxation, 128 runs (164 atoms): 101 to 643 s each on 16 vCPUs (AMD EPYC, Intel Xeon).", "HSE06 single point, 4 runs (164 atoms): 531 to 794 s each on 16 vCPUs (AMD EPYC, Intel Xeon)."]}